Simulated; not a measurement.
{"formula": "Na2CdSnS4", "space_group": "I-4", "property": "Seebeck coefficient against doping and temperature", "of": {"carriers": "electrons"}, "method": {"name": "Boltzmann equation at a constant relaxation time, on r²SCAN's bands with spin–orbit coupling and without rVV10", "program": "The DFT code and BoltzTraP2 26.3.1", "known_error": "In our only tests with gaps over 1 eV in r²SCAN, on three oxides and TiCoSb, whose gaps reach 2.2 eV, it fell short of all 14 measured coefficients, typically by a third."}, "notes": ["BoltzTraP2 interpolated the bands from 169 k-points that symmetry leaves distinct, and misses further points near the edges by about 1 meV.", "Each mass is that of one parabolic band with as many electrons and the same conductivity or Seebeck coefficient.", "The values without an axis are for grains of all orientations side by side.", "While one sign of carrier conducts, the coefficient depends on how the relaxation time changes with energy, and not on its length. The second set of values has scattering in proportion to the density of states, which in doped crystals missed measurements by more, nearly always falling short, and sometimes had the wrong sign.", "The highest power factor is sought among the dopings of 10¹⁷ to 10²¹ per cm³ that give the coefficient the carriers' own sign, and leave the Fermi level within 0.5 eV of the gap.", "Doping only moves the Fermi level in the static crystal's bands, which is crude at 10²¹ per cm³. Phonon drag and polarons are left out, and whether the crystal can be so doped or so heated isn't calculated.", "The remaining notes are on the crystal's structure and ground state.", "The gap in r²SCAN+rVV10 is typically 20 to 30% too narrow, by our tests."], "caution": "Some of these results are doubtful; see the notes after them.", "values": {"net_doping_per_cm3": [1e+18, 1e+19, 1e+20, 1e+21], "seebeck_coefficient_microvolt_per_K": {"300 K": [-352, -168, -49, null], "600 K": [-444, -251, -93, null], "900 K": [-500, -304, -131, null]}, "seebeck_coefficient_with_scattering_by_density_of_states_microvolt_per_K": {"300 K": [-299, -124, -21, null], "600 K": [-388, -197, -47, null], "900 K": [-439, -244, -74, null]}, "seebeck_coefficient_by_axis_microvolt_per_K": {"a": {"300 K": [-352, -168, -49, null], "600 K": [-444, -251, -94, null], "900 K": [-500, -305, -132, null]}, "c": {"300 K": [-352, -167, -48, null], "600 K": [-443, -250, -92, null], "900 K": [-498, -303, -130, null]}}, "conductivity_over_relaxation_time_1e18_per_ohm_m_s": {"300 K": [0.081, 0.79, 6.6, null], "600 K": [0.074, 0.73, 6.3, null], "900 K": [0.067, 0.67, 5.8, null]}, "conductivity_over_relaxation_time_by_axis_1e18_per_ohm_m_s": {"a": {"300 K": [0.08, 0.78, 6.6, null], "600 K": [0.074, 0.73, 6.3, null], "900 K": [0.067, 0.66, 5.8, null]}, "c": {"300 K": [0.082, 0.8, 6.6, null], "600 K": [0.075, 0.74, 6.3, null], "900 K": [0.068, 0.67, 5.8, null]}}, "fermi_level_above_the_conduction_band_bottom_eV": {"300 K": [-0.04, 0.04, 0.21, null], "600 K": [-0.14, -0.01, 0.19, null], "900 K": [-0.26, -0.07, 0.17, null]}, "conductivity_mass_in_electron_masses": {"300 K": [0.35, 0.36, 0.42, null], "600 K": [0.38, 0.39, 0.45, null], "900 K": [0.42, 0.42, 0.48, null]}, "seebeck_mass_in_electron_masses": {"300 K": [0.33, 0.33, 0.35, null], "600 K": [0.34, 0.34, 0.36, null], "900 K": [0.35, 0.35, 0.36, null]}, "highest_power_factor_over_relaxation_time_1e10_W_per_m_K2_s": {"300 K": 2.3, "600 K": 6.0, "900 K": 10}, "doping_at_that_power_factor_per_cm3": {"300 K": 2e+19, "600 K": 4e+19, "900 K": 8e+19}, "seebeck_coefficient_at_that_power_factor_microvolt_per_K": {"300 K": -136, "600 K": -140, "900 K": -149}, "gap_of_these_bands_eV": 2.42}, "structure": {"cell": {"a": 6.538, "c": 9.685}, "sites": [["Na", "2a", 0, 0, 0], ["Na", "2c", 0, 0.5, 0.25], ["Cd", "2b", 0, 0, 0.5], ["Sn", "2d", 0, 0.5, 0.75], ["S", "8g", 0.2122, 0.2657, 0.6243]], "relaxed_in": "r²SCAN+rVV10", "starting_structure": "a calculated one from the Materials Project"}, "ground_state": {"method": "r²SCAN+rVV10", "program": "dft", "energy_above_hull_meV_per_atom": 49, "magnetic_order": "none"}, "notes_on_the_results": {"notes": ["The bands have a gap of 2.42 eV, against a gap of 2.42 eV without spin–orbit coupling.", "Within 0.3 eV of their bottom, the conduction bands have minima at Γ (one valley).", "A null Seebeck coefficient at one doping is where the Fermi level would lie over 0.5 eV beyond the gap, which wasn't calculated.", "The remaining notes are on the crystal's structure and ground state.", "The crystal's relaxation began in space group C2 with 8 atoms in the primitive cell, and ended within 0.03 Å of the higher symmetry of space group I-4."]}, "run_times": {"this_property": ["r²SCAN single point, 2 runs (8 atoms): 8 s (48 k-points) and 17 s (192 k-points) on 4 vCPUs (AMD EPYC).", "r²SCAN single point with band energies, 2 runs (8 atoms, 48 k-points): 14 s (bands at 5 k-points) and 18 s (bands at 109 k-points) on 4 vCPUs (AMD EPYC).", "r²SCAN+SOC single point with band energies, 3 runs (8 atoms, 48 k-points): from 21 s (bands at 48 k-points) to 28 s (bands at 82 k-points) on 16 vCPUs (Intel Xeon), summing to 71 s.", "BoltzTraP2, band interpolation and Boltzmann transport (8 atoms, 14 bands, 169 irreducible k-points): 10 s on 4 vCPUs (AMD EPYC).", "BoltzTraP2, band interpolation and search for valleys (8 atoms, 14 bands, 169 irreducible k-points): 4 s on 4 vCPUs (AMD EPYC).", "Together these used 24 vCPU-minutes."]}}